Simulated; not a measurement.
{"formula": "Ca2BiInO6", "space_group": "R-3", "property": "refractive index and optical absorption", "method": {"name": "r²SCAN by independent particles, moved to HSE06's gap, without excitons, local fields, phonons or spin–orbit coupling", "program": "dft", "known_error": "In our tests on 54 crystals with direct gaps over 1.2 eV, it missed the refractive index measured below the gap by 3% on average, while Abbe numbers were about a quarter too high, and absorption near the edge was often only half the measured."}, "notes": ["If p, d or f levels of Bi form a band edge, spin–orbit coupling mixes them, which can brighten a weak or forbidden transition, though not one that parity forbids, and can shrink the spread between polarisations.", "The onsets share the error of HSE06's gap. In our tests on 31 oxides and halides of Zn, Cd, Ga, In, Ge, Sn or Sb, HSE06's gap was nearly always narrower than the measured one, by 0.55 eV on average.", "The remaining notes are on the crystal's structure and ground state.", "The gap of an oxide of Zn, Cd, In or tetravalent Sn in r²SCAN is often half the real one."], "values": {"refractive_index_at_long_wavelengths": 2.09, "electronic_permittivity": 4.37, "refractive_index_at_589_nm": 2.21, "refractive_index_at_589_nm_by_polarisation": {"across c": 2.2, "along c": 2.24}, "birefringence_at_long_wavelengths": 0.011, "birefringence_at_589_nm": 0.038, "abbe_number": null, "onset_of_direct_absorption_at_1_per_μm_eV": 2.71, "onset_above_band_gap_eV": 0.31, "onset_of_direct_absorption_at_10_per_μm_eV": 3.19, "direct_absorption_at_589_nm_per_μm": 0, "efficiency_of_an_ideal_solar_cell_0.5_μm_thick_by_direct_absorption_percent": 7.7}, "structure": {"cell": {"a": 5.766, "c": 14.188}, "sites": [["Ca", "6c", 0, 0, 0.2281], ["Bi", "3a", 0, 0, 0], ["In", "3b", 0, 0, 0.5], ["O", "18f", 0.0183, 0.4055, 0.7549]], "relaxed_in": "r²SCAN", "starting_structure": "a calculated one, made by putting other elements into a structure from the Materials Project or the Crystallography Open Database and relaxing it with the learned potential PET-OMat"}, "ground_state": {"method": "r²SCAN", "program": "dft", "energy_above_hull_meV_per_atom": 43, "magnetic_order": "none"}, "notes_on_the_results": {"notes": ["Every transition is moved up by 0.66 eV, which makes the least direct gap 2.46 eV, as in HSE06. The band gap in HSE06 is 2.40 eV, and without phonons nothing is absorbed between the two.", "The transition across r²SCAN's least direct gap, at Γ, is forbidden or nearly so: its Kane energy 2|p|²/m is under 0.01 eV. The first transition at that point whose mean Kane energy is 1 eV or more lies 0.23 eV higher.", "Some polarisation reaches 1 per μm at 2.68 eV, and at 2.85 eV all of them do, a spread of 0.16 eV. By axis, it is first reached at 2.85 eV across c and 2.68 eV along c.", "Up to 9 eV, the mean ε₂, smoothed by 0.1 eV, has peaks of 3.4 at 4.4 eV, 5.0 at 7.2 eV and 5.0 at 7.9 eV.", "The mean index rises by 0.1423 from 656 to 486 nm, for an Abbe number of 8.5, which doesn't count, since the crystal absorbs at or near those wavelengths.", "Sunlight (AM1.5G) offers 7.4 mA/cm² above the band gap of 2.40 eV, of which a film 500 nm thick on a mirror, with no reflection at its front, absorbs 4.0 by direct transitions. With only the radiative loss of a perfect absorber with that gap, a film's efficiency would be 7.7%.", "The remaining notes are on the crystal's structure and ground state.", "The crystal lies 43 meV per atom above another structure of this formula, one from Alexandria in space group P2_1/c."]}, "run_times": {"this_property": ["HSE06 single point (10 atoms, 4×4×4 k-mesh): 8 s on 16 vCPUs (AMD EPYC).", "r²SCAN single point with independent-particle optics (10 atoms, 5×5×5 k-mesh, 83 bands, k·p interpolation between the k-points): 22 s on 4 vCPUs (AMD EPYC).", "r²SCAN single point with independent-particle optics (10 atoms, 5×5×5 k-mesh, 1 k-point for the optics, 25 empty bands): 8 s on 4 vCPUs (AMD EPYC).", "Together these used 4.1 vCPU-minutes."]}}